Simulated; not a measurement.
{"formula": "ZnS", "space_group": "R3m", "property": "surface energy and band edges", "of": {"face": "(1 0 -1 1)", "terminations": ["S, with Zn at 0.16 Å, S at 0.44 Å, Zn at 0.60 Å, S at 0.88 Å, Zn at 1.04 Å, S at 1.32 Å, Zn at 1.48 Å and S at 1.75 Å beneath it as cut", "Zn, with S at 0.16 Å, Zn at 0.44 Å, S at 0.60 Å, Zn at 0.88 Å, S at 1.04 Å, Zn at 1.32 Å, S at 1.48 Å and Zn at 1.75 Å beneath it as cut"]}, "method": {"name": "r²SCAN on a slab", "program": "dft"}, "notes": ["The cut breaks 8.4 Zn–S (2.33 Å) bonds per nm², for the two new faces together.", "The slab's two sides differ, so its energy and stress are their means, and any pair of numbers is in the order of the terminations.", "The slab is bare and stoichiometric. A learned potential (PET-OMat) chose its cut.", "The remaining notes are on the crystal's structure and ground state.", "The gap in r²SCAN is typically 20 to 30% too narrow, by our tests."], "caution": "Some of these results are doubtful; see the notes after them.", "structure": {"cell": {"a": 3.807, "c": 46.802}, "sites": [["Zn", "3a", 0, 0, 0], ["Zn", "3a", 0, 0, 0.1334], ["Zn", "3a", 0, 0, 0.2667], ["Zn", "3a", 0, 0, 0.4001], ["Zn", "3a", 0, 0, 0.5335], ["S", "3a", 0, 0, 0.0499], ["S", "3a", 0, 0, 0.1833], ["S", "3a", 0, 0, 0.3166], ["S", "3a", 0, 0, 0.45], ["S", "3a", 0, 0, 0.5834]], "relaxed_in": "r²SCAN", "starting_structure": "a measured one from the Crystallography Open Database", "slab": {"atoms": 60, "thickness_A": 19.7, "surface_cell": {"a": 3.81, "b": 15.75, "gamma": 96.9}}}, "values": {"mean_surface_energy_J_per_m2": null, "ionisation_energy_eV": null, "electron_affinity_eV": null}, "ground_state": {"method": "r²SCAN", "program": "dft", "energy_above_hull_meV_per_atom": 0, "magnetic_order": "none"}, "notes_on_the_results": {"notes": ["As cut, the slab has an electric field inside, from a polar cut or from charge that passes between its sides, and it wasn't relaxed. Another termination of this face needn't have one. Such a field tilts a slab's levels, and makes its energy depend on its thickness. So its figures are unreliable, and none is given as a value."], "on_the_method": {"known_error": "None applies, since it gives no value."}}, "run_times": {"this_property": ["The learned potential PET-OMat, first guess at the structure, which DFT may not use (10 atoms): 9 s on 4 vCPUs (AMD EPYC).", "The learned potential PET-OMat, screening and relaxations of candidate slabs, 4 runs (at most 128 atoms): from 87 s (1 face) to 5.5 min (14 faces) on 16 vCPUs, summing to 10 min.", "r²SCAN relaxation in a fixed cell, 8 runs (cell with vacuum): from 62 s (40 atoms, 5 k-points, 3 steps) to 43 min (120 atoms, 6 k-points, 4 steps) on 16 vCPUs, summing to 1.9 h.", "r²SCAN single point, 20 runs: from 28 s (80 atoms, 2 k-points, cell with vacuum) to 12 min (120 atoms, 6 k-points, cell with vacuum) on 16 vCPUs, summing to 84 min.", "r²SCAN single point, 6 runs: from 11 s (10 atoms, 104 k-points) to 60 s (40 atoms, 4 k-points, cell with vacuum) on 4 vCPUs (AMD EPYC), summing to 2.8 min.", "r²SCAN single point, 2 runs (120 atoms, 32 k-points, cell with vacuum): 12 to 16 min each on 32 vCPUs.", "r²SCAN single point with band energies, 4 runs (cell with vacuum): from 3.6 min (60 atoms, 12 k-points, bands at 21 k-points) to 27 min (120 atoms, 6 k-points, bands at 14 k-points) on 16 vCPUs (AMD EPYC), summing to 68 min.", "r²SCAN single point with band energies, 2 runs (10 atoms, bands at 1 k-point): 3 s (49 k-points) and 4 s (64 k-points) on 4 vCPUs (AMD EPYC).", "HSE06 single point, 5 runs: from 29 s (10 atoms, 64 k-points) to 35 min (80 atoms, 2 k-points, cell with vacuum) on 16 vCPUs (AMD EPYC), summing to 78 min.", "Together these used 110 vCPU-hours.", "These runs were for 6 cuts of its faces together."]}}